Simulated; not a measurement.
{"formula": "Sr6ZnRu2O12", "space_group": "C2/m", "property": "magnetic ordering temperature, exchange couplings and magnons", "method": {"name": "r²SCAN linear response, with a classical Monte Carlo", "program": "The DFT code and UppASD 6.0.2", "known_error": "On insulators it came within a fifth of the measured ordering temperature for 10 of 16 in our first test, but within a quarter for only 3 of 11 in a second, where it gave 0.5 to 5 times the measured one."}, "notes": ["The spins are turned slightly, with all the electrons free to relax, and the energy is mapped on E = −Σ J e·e over pairs of unit vectors, so a positive J favours parallel spins.", "The magnons are from linear spin-wave theory without anisotropy.", "The response is on a k-mesh of 72 points, with 222 empty bands and a smearing of 0.05 eV.", "Moments on 4d and 5d elements, here Ru, often shrink when they're turned far, which this model leaves out. Of the insulators on which we first tested this response against measurement, only one had such spins.", "The Curie–Weiss temperature is much rougher than an ordering temperature, and can have the wrong sign where couplings compete.", "A coupling's neighbours are the number of such pairs that an atom of its first site has, on average.", "With the same couplings, quantum spins S would have mean-field and Curie–Weiss temperatures (S + 1)/S times as large as these classical ones.", "An element's sites are numbered as they come in the structure.", "The remaining notes are on the crystal's structure and ground state.", "r²SCAN can choose the wrong magnetic order, or give one to a crystal that really has none."], "caution": "Some of these results are doubtful; see the notes after them.", "structure": {"cell": {"a": 16.658, "b": 5.558, "c": 6.867, "beta": 113.82}, "sites": [["Sr", "4i", 0.1126, 0, 0.7093], ["Sr", "4i", 0.2079, 0, 0.2901], ["Sr", "4i", 0.4516, 0, 0.7136], ["Zn", "2a", 0, 0, 0], ["Ru", "4i", 0.3331, 0, 0.0012], ["O", "4e", 0.25, 0.25, 0], ["O", "4i", 0.0559, 0, 0.3294], ["O", "4i", 0.2799, 0, 0.6825], ["O", "4i", 0.385, 0, 0.3173], ["O", "8j", 0.0872, 0.2609, 0]], "relaxed_in": "r²SCAN", "starting_structure": "a calculated one from the Materials Project"}, "values": {"neel_temperature_K": 79, "mean_field_temperature_K": 377, "curie_weiss_temperature_K": -419, "model_keeps_the_order": true, "magnon_bandwidth_meV": 67, "fastest_magnon_speed_km_per_s": 28, "slowest_magnon_speed_km_per_s": 1.7, "mean_spins_with_what_they_induce_μB": {"Ru": 2.76}, "chief_couplings": [{"pair": "Ru–Ru", "distance_Å": 3.92, "neighbours": 2, "spins": "opposed", "J_meV": -48.8}, {"pair": "Ru–Ru", "distance_Å": 5.56, "neighbours": 1, "spins": "opposed", "J_meV": -3.6}, {"pair": "Ru–Ru", "distance_Å": 5.56, "neighbours": 2, "spins": "parallel", "J_meV": -2.6}, {"pair": "Ru–Ru", "distance_Å": 6.86, "neighbours": 3, "spins": "33% opposed", "J_meV": -0.12}, {"pair": "Ru–Ru", "distance_Å": 7.87, "neighbours": 2, "spins": "opposed", "J_meV": -0.6}]}, "ground_state": {"method": "r²SCAN", "program": "dft", "energy_above_hull_meV_per_atom": 0, "magnetic_order": "antiferromagnetic"}, "notes_on_the_results": {"notes": ["In this calculation it is an insulator. The moment on O5 (0.16 μB) counts as induced, and not as a spin.", "All of one atom's couplings add up to: Ru +97.5 meV. In such a sum each counts as positive where it favours this order. The model fades them out between 7 and 14 Å, and each sum is of the faded ones, though the chief couplings are given whole. In the model, parallel spins lie 103 meV per spin above this order, with the structure held.", "In the model this order is stable against every small turn, so no spiral, canting or other order lies lower.", "In one direction its order has next to no stiffness, since its layers or chains are hardly coupled or since couplings cancel, and a lone layer or chain of such spins never quite orders. So the Monte Carlo's figure is only an estimate: the temperature at which the order spreads across the finite sample that was simulated, or across one of its layers. Whether and where the real crystal orders would depend on its anisotropy and on quantum fluctuations, which are left out.", "The remaining notes are on the crystal's structure and ground state.", "Without a U, the gap in r²SCAN of a compound with moments on an open d shell can be several times too narrow.", "The ground state leaves out spin–orbit coupling, which is strong on Ru, and can change or remove the moments, and with them the order and any gap."]}, "run_times": {"this_property": ["r²SCAN single point (21 atoms, 48 k-points, spin-polarised, light settings): 13 s on 16 vCPUs (AMD EPYC).", "r²SCAN single point with exchange couplings (21 atoms, 72 k-points, spin-polarised): 4.1 min on 16 vCPUs (AMD EPYC).", "UppASD, classical Heisenberg Monte Carlo temperature scan with the model's ground state and spin waves (2 spins and 79 couplings per cell, supercells of some thousands of spins): 24 s on 16 vCPUs (AMD EPYC).", "Together these used 75 vCPU-minutes."]}}